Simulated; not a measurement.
{"step": "Ni(CH2CHCH2)(Cp)* → Ni(CH2CHCH2)* + (Cp)*", "covered_by": "CH3*, 5 in the cell, or 5.3 a nm²", "abbreviations": {"Cp": "cyclopentadienyl, C5H5"}, "face": "NiAl(110)", "about": "Part of a network of reactions for the thermal atomic layer deposition of NiAl on itself. The slab was cut from the crystal at rev-vdW-DF2's lattice (a = 2.881 Å), and is 6.2 Å thick, with its lowest 50% of atoms held and Al and Ni outermost. In rev-vdW-DF2 it had the lowest surface energy of 8 endings of 5 low-index faces that aren't polar, each in its smallest cell, at chemical potentials midway between those of the film's equilibria with its two neighbouring solids. In rev-vdW-DF2's tests of this slab with Cl, CO and an adatom, a finer k-mesh than the energies' moved an energy of adsorption by up to 0.02 eV (1.2%), a wider cell (where the site was the same) by 0.01 eV (1.1%), and more held layers by 0.04 eV (2.9%), where the percentages are of those energies' mean size.", "method": "Plane-wave PAW DFT in our DFT code. rev-vdW-DF2 made the structures and vibrations, from starts that learned potentials proposed, and r²SCAN+rVV10, optB88-vdW and RPBE are single points on those structures. optB88-vdW is close kin to rev-vdW-DF2, so their agreement shows little. RPBE has no dispersion, so it binds large fragments too weakly, to the slab and to each other. A star marks what is adsorbed. Energies are electronic, with no zero-point energy unless they say so. PET-MAD ran with D3 dispersion. The slab is Al32Ni32, with its lowest 32 atoms held, in a cell of 0.94 nm² by 25 Å, with a dipole correction. Its k-mesh is 2×2 shifted for structures and 3×3 for energies, which are extrapolated from a Gaussian smearing of 0.2 eV. Each energy had a search for lower electronic states. rev-vdW-DF2's also tested for a magnet, and the other methods have spin only where it found one. In a bond or a structure the slab's atoms are marked (s) and the layer's (l), and z is from the slab's highest atom under the layer alone. Atoms count as bonded within 1.22 times the sum of their covalent radii plus 0.1 Å, and hollows of different stacking aren't told apart. Wavenumbers are with the slab held still, so by the reduced mass the stretch of a bond to one of its atoms is too low, by up to about half where that atom is much the lighter. The layer is held still too, so the stretch of a heavy atom's bond to one of its light atoms can be several times too low. The layer's copies are spectators, and whatever the equation names is added to them. Every structure has that same count, which stay whole on the slab but are arranged anew, and its energy is taken against the layer alone, as its own search arranged it, which needn't be the lowest way. What is added can squeeze the spectators into the rest of a small cell, which can cost more than on a wide face at this coverage. Only a metal atom that is added, bare or in a complex, may bond to spectators, and not if one of its ligands is their like. Any other bond to one counts as another species, and so as another step. Whether such a layer would form, or last at a process's temperature, isn't tested here. Each reactant and product is at its lowest found, in a cell of its own with the whole layer. But Ni(CH2CHCH2)(Cp)* was sought by landing the free molecule, so a lower form may lie behind a barrier. A path may pass through such a form, and the values still count from the given one.", "the_layer_alone_in_rev-vdW-DF2": {"copies_by_their_bonds": {"C to 1 Al and 2 Ni": 2, "C to 1 Al": 2, "C to 1 Al and 1 Ni": 1}}, "search": "The learned potential PET-MAD began 32 scans, tried tops in 144 further arrangements of the spectators, and refined the lowest. DFT tried 2 of its lowest paths, and a lower one may exist. Moves between sites, of the spectators too, are taken to be faster than the step.", "known_errors": ["Against 15 barriers of small molecules on Ru, Rh, Ir and NiAl, derived from measurements (three are those of functionals that match molecular beams, one of them RPBE), the mean absolute error was 0.41 eV (46% of the mean size) in rev-vdW-DF2, 0.50 (55%) in r²SCAN+rVV10, 0.35 (39%) in optB88-vdW and 0.16 (18%) in RPBE. On average rev-vdW-DF2 put the 7 from the gas 0.56 eV (77%) too low, the 5 splittings on the surface 0.29 eV (31%) too low and the 3 recombinations 0.28 eV (22%) too high. In rev-vdW-DF2, 29 differences between them of over 0.2 eV (0.87 on average) were 58% off, and 86% had the right sign. So rev-vdW-DF2 missed our pass mark (0.2 eV and 25%, with differences under 50% off and 85% right in sign). RPBE met it. Trends between faces are barely tested. No measured case had a halogen, a precursor or a large ligand, or was on Mo or a silicide.", "In all 26 whole reactions that were checked against tabulated enthalpies (of metal halides, carbonyls and RuO₄), all four methods put the way from the gaseous precursor to the film too far uphill, by a mean 1.6 to 1.9 eV a molecule (47% to 57% of the mean size). Their spread doesn't show this error, and how it's shared among the steps is unknown.", "That check is of clean faces. Among spectators only two values were checked, water's binding among O on Ru and CO's barrier to burning among O on Rh (with 0.44 of a layer, against the measured 0.5), and the mean absolute error was 0.18 eV (20% of the mean size) in rev-vdW-DF2, 0.33 (37%) in r²SCAN+rVV10, 0.18 (21%) in optB88-vdW and 0.27 (30%) in RPBE. These are too few for a pass.", "A lower arrangement may exist. A fragment that is no step's reactant has seldom had such a start.", "Of 161 random states and tops on covered faces, a search twice as long from another seed found one lower by over 0.1 eV for 29 (18%), by 1.12 eV at most, and only a higher one for 25. It found one for 1 of the 2 that had none.", "In 14 random cases with no spin in the narrower cells, VASP's r²SCAN+rVV10 gave the saddles' heights over their two ends within 0.008 eV of this program's on average (1.0% of their mean size), and 0.04 eV at worst."], "outcome": "The top is a saddle that was converged on DFT's forces, with a negative curvature along its mode. DFT relaxations from its two sides gave the structures before and after it. Those could stop at 0.05 eV/Å, so either may be a shelf and no true minimum. It's the highest point of a path of several stages, not all of which DFT followed. An earlier saddle, 0.07 eV lower in rev-vdW-DF2, changes how the reactants are bound, and this top is from a further search that began beyond it.", "top_above_the_reactants_eV": {"covered": {"r²SCAN+rVV10": 1.21, "optB88-vdW": 1.14, "RPBE": 2.05}, "clean": {"rev-vdW-DF2": 1.27, "r²SCAN+rVV10": 1.32, "optB88-vdW": 1.29, "RPBE": 1.77}}, "top_above_the_free_molecule_eV": {"covered": {"r²SCAN+rVV10": 0.49, "optB88-vdW": 0.29, "RPBE": 2.38, "signs": "agree"}, "clean": {"rev-vdW-DF2": 0.66, "r²SCAN+rVV10": 0.66, "optB88-vdW": 0.6, "RPBE": 1.95}}, "rates": {"about": "By transition-state theory, at kT/h over the highest in free energy of the top and the two sides, with no tunnelling, diffusion or count of equivalent paths. Where two fragments meet, a constant is per site, and is to be multiplied by both coverages. The adsorbate's atoms vibrate harmonically on a rigid slab, with imaginary modes and those under 50 cm⁻¹ raised to that, which understates the entropy of what is loosely bound. They leave out the layer's own vibrations and the entropy of its arrangements. The products apart have no energy here, so no rise to them is counted.", "°C": [200, 300, 400], "forward": {"rev-vdW-DF2_zero_point_change_to_the_top_eV": -0.08, "rev-vdW-DF2_prefactor_over_the_top_at_300_°C_per_s": "1.0e+12", "log10_rate_constant_per_s": {"rev-vdW-DF2": [0.8, 2.8, 4.2], "r²SCAN+rVV10": [-0.1, 2.1, 3.6], "optB88-vdW": [0.6, 2.7, 4.1], "RPBE": [-9.0, -5.3, -2.7], "range": [9.8, 8.1, 6.9], "range_without_RPBE": [0.9, 0.7, 0.6]}}, "from_the_gas": {"about": "Of an ideal gas that is trapped at every collision, and then either leaves or takes this step, on 15 sites a nm². It assumes a free way to where the path begins, which may be a ready hole in the layer, so the real chance may be orders of magnitude lower.", "collisions_per_site_and_s_at_10_Pa": [6300.0, 5700.0, 5300.0], "log10_chance_per_collision_if_the_way_in_is_free": {"rev-vdW-DF2": [-9.7, -8.8, -8.0], "r²SCAN+rVV10": [-10.0, -8.9, -8.2], "optB88-vdW": [-7.8, -7.2, -6.7], "RPBE": [-30.1, -25.6, -22.4], "range": [22.3, 18.4, 15.7], "range_without_RPBE": [2.2, 1.7, 1.5]}}}, "in_rev-vdW-DF2": {"apart": {"Ni(CH2CHCH2)(Cp)*": "no bond to the slab"}, "along_the_path": {"before": {"eV_against_the_top_on_the_structures_mesh": -0.19, "parting_Ni1–C16_Å": 2.09, "bonded": "Ni to 1 Al and 2 Ni"}, "top": {"eV_against_the_top_on_the_structures_mesh": 0.0, "parting_Ni1–C16_Å": 2.13, "bonded": "Ni to 1 Al and 2 Ni; C to 1 Al"}, "after": {"eV_against_the_top_on_the_structures_mesh": -0.46, "parting_Ni1–C16_Å": 3.52, "bonded": "Ni to 2 Al and 2 Ni; C to 1 Al"}}, "at_the_top": {"bonds_to_the_slab_Å": {"Ni1–Ni(s)": [2.59, 2.72], "Ni1–Al(s)": [2.73], "C18–Al(s)": [2.39]}, "own_bonds_Å": {"Ni1–C2": 2.08, "Ni1–C5": 2.0, "C2–C5": 1.42, "Ni1–C7": 2.11, "C5–C7": 1.4, "C10–C12": 1.41, "C12–C14": 1.39, "Ni1–C16": 2.13, "C14–C16": 1.43, "C10–C18": 1.41, "C16–C18": 1.47}, "bader_charge_e": -0.52, "bader_charges_e": {"Ni1": 0.25, "C2": -0.15, "C5": -0.07, "C7": -0.1, "C10": -0.06, "C12": -0.05, "C14": -0.05, "C16": -0.16, "C18": -0.32}, "work_function_eV": {"the_layer_alone": 4.12, "with_it": 3.85}, "wavenumbers_cm-1": "32 63 71 83 92 104 118 137 147 165 191 250 266 335 389 464 478 567 627 687 696 710 741 812 814 831 855 881 891 909 933 970 1005 1011 1052 1059 1105 1182 1184 1216 1271 1322 1376 1399 1440 1443 1488 2834 2984 3025 3036 3040 3096 3109 3116 3124 3134", "to_the_nearest_spectators_Å": ["H19–H(l) 1.97", "H9–H(l) 2.05", "H4–H(l) 2.10"]}}, "notes": ["On the clean face, the saddle's mode hardly changes the reacting Ni–C distance, so it's mainly another motion, such as a turn, a slide or an approach to the slab.", "In RPBE the reactant lies above the free molecule at this structure, so barriers and rates from that state mean little there."], "doubts": ["Some of these results are doubtful; see the notes after them."], "notes_on_the_results": {"doubts": ["On a rigid slab the saddle has no imaginary mode, so its lowest one is left out of the rates."]}, "run_times": ["a search for a fragment's layers with the learned potential PET-MAD (128 atoms): 3,520 s on 16 vCPUs (AMD EPYC).", "anneals by molecular dynamics, and relaxations with a learned potential, and not DFT (84 atoms): 90 s on one shared H100.", "relaxations with a learned potential, and not DFT (84 atoms): 2 s on one shared H100.", "rev-vdW-DF2 relaxation of a slab in our DFT code, 5 runs (84 atoms): 40 to 129 s each on 16 vCPUs (AMD EPYC).", "rev-vdW-DF2 single point on a slab in our DFT code, with a search for lower electronic states, 4 runs (84 to 103 atoms): 19 to 476 s each on 16 vCPUs (AMD EPYC, Intel Xeon).", "a search for a fragment's poses with the learned potential PET-MAD (83 atoms): 592 s on 16 vCPUs (AMD EPYC).", "a search for a step's saddles with the learned potential PET-MAD, 3 runs (83 to 103 atoms): 1,768 to 3,089 s each on 16 vCPUs (AMD EPYC, Intel Xeon).", "a search for a fragment's poses among spectators with the learned potential PET-MAD (103 atoms): 427 s on 16 vCPUs (Intel Xeon).", "rev-vdW-DF2 search for a saddle and its ends in our DFT code, with the learned potential PET-MAD choosing the steps, 2 runs (103 atoms): 545 to 1,934 s each on 16 vCPUs (AMD EPYC, Intel Xeon).", "r²SCAN+rVV10 single point on a slab in our DFT code, with a search for lower electronic states, 2 runs (84 to 103 atoms): 84 to 230 s each on 16 vCPUs (Intel Xeon).", "optB88-vdW single point on a slab in our DFT code, with a search for lower electronic states, 2 runs (84 to 103 atoms): 34 to 81 s each on 16 vCPUs (AMD EPYC, Intel Xeon).", "RPBE single point on a slab in our DFT code, with a search for lower electronic states, 2 runs (84 to 103 atoms): 31 to 35 s each on 16 vCPUs (AMD EPYC, Intel Xeon).", "rev-vdW-DF2 force constants of an adsorbate by finite differences in our DFT code, 4 runs (103 atoms): 479 to 1,241 s each on 16 vCPUs (AMD EPYC, Intel Xeon)."]}